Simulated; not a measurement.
{"property": "core-level binding energies and their shifts (XPS)", "surface": "hydroxylated monoclinic ZrO₂(-111), with 4.5 bridging OH per nm²", "species": "EtSH (ethanethiol), after a reaction on the surface. It is split into C2H5S (bonded to the surface's Zr) and H (bonded to the surface's O). Within the adsorbate 1 S–H bond opened. Within the slab 1 Zr–O bond opened.", "structure_from": "r²SCAN+rVV10 in our DFT code relaxed it, after a search with a learned potential. That search was for the whole adsorbate and met this product on the way, so other products may lie lower, and the barrier to it wasn't calculated. In that functional it lies at -1.35 eV from the clean slab and the free adsorbate.", "series": ["Core levels of the products of the adsorption of H2S and the thiols, RSH, on hydroxylated monoclinic ZrO₂(-111), with 4.5 bridging OH per nm², changing the group R", "Core levels of the products of the adsorption of ethyl compounds, EtX, on hydroxylated monoclinic ZrO₂(-111), with 4.5 bridging OH per nm², changing the head group X", "Core levels of the products of the adsorption of EtSH on hydroxylated crystalline oxides, changing the oxide", "Core levels of the products of the adsorption of EtSH on monoclinic ZrO₂(-111), changing how the surface is ended"], "slab": "The slab was cut from the bulk crystal, with 3 trilayers, of which the lowest is held. Water was split on it, at places that were sought with the learned potential PET-MAD and ranked in r²SCAN+rVV10. Its back has the same ending, which is held too. Here its cell has 18 H, 78 O, 36 Zr, 2 C and S in all, on 1.33 nm², which makes 0.75 of the added species per nm². Every OH bridges two Zr, whereas half of those on the like face of HfO₂ are terminal, so the two differ in their sites as well as their cation.", "definition": "A binding energy is the energy that takes one electron out of that atom's core shell, with the other electrons relaxed and the nuclei held, as in the main line of an X-ray photoelectron spectrum (XPS). It counts from the clean face's vacuum level, with the substrate's own lines held where they are on the clean face, as spectra are aligned in practice. A measured spectrum counts from the sample's Fermi level, and so lies several eV lower, so it's the distances between the lines here, the substrate's included, that compare with one. A shift is this line less the other, so that a positive one is a higher binding energy. Its initial-state part is the change in the depth of the shell's Kohn–Sham level without a hole, and its final-state part is the rest, which is negative where the hole is better screened. Satellites, multiplets and vibrations are left out.", "method": "Plane-wave PAW DFT in VASP 6.6.1, in r²SCAN, HSE06 and PBEsol, all on that one structure, with a cutoff of 450 eV, real-space projectors, Gaussian smearing of 0.05 eV, the Γ point, and the Coulomb kernel cut off across the vacuum. The PAW files are H, O, Zr_sv, C and S_GW. Each energy is the difference of two self-consistent total energies, with and without the hole (ΔSCF). The hole is spherical and has no spin, and the rest of the core is frozen. The runs have no spin. The electron leaves the slab. Our own classical correction turns the thin slab, with a hole in every cell, into a thick solid with one hole. It treats the hole as a charge in a layered dielectric (after Komsa and Pasquarello, Phys. Rev. Lett. 110, 095505, 2013), whose permittivity is the slab's own answer to a field in r²SCAN. With a hole the bands' fillings are held, with few or no empty bands, so VASP's warnings of too few bands and of their order are expected. The energy is minimised until a step gains under 3 meV, or for at most 16 steps (twice, if those still gain over 30), in PBEsol from the ground state's orbitals, and then in each other functional from the last one's. That aims at the state which grows out of the ground state, though where the hole pulls an empty level down, electrons can drift into it. Charges are Bader's, from critic2, and count the hole's own. They're only a rough guide to a shift, since a hole makes its atom's basin swell, and the border between two atoms of one element moves easily. So a species' gain of Bader electrons overstates what the hole draws from the slab, most of all where its atom is bonded to the surface. A bond here is a distance within about 0.4 Å of the sum of two covalent radii.", "scale": "The calculation gives only differences, so each functional is made to match one measured line of each element, which no shift depends on: S 2p3/2 at 170.2 eV in H2S gas (as given by Jolly, 1980); C 1s at 290.84 eV in CH4 gas (as given by Wang and Chong, 2025); Zr 3d5/2 at 178.8 eV from the Fermi level in zirconium (as given by the X-Ray Data Booklet), with HSE06 made to match r²SCAN on ZrCl4 gas instead; O 1s at 539.9 eV in H2O gas (as given by Ozaki et al., 2016). ", "known_errors": "Our lab check was on OH, water and small molecules on oxides, half of them on TiO₂. r²SCAN missed 14 measured shifts between two lines of one element in one sample by 0.30 eV on average, or 11% of their mean size (HSE06 by 0.31 eV and PBEsol by 0.29 eV), and by 1.1 at most, and had the right sign in 14 of the 14 of 0.2 eV or more. It missed 4 distances between lines of unlike elements by 0.34 eV on average, or 0.16% (HSE06 by 0.26 eV and PBEsol by 0.53 eV), and by 0.5 at most. That met our own marks. It had no case like this one, with such a species on this sort of substrate, so these values' errors may be larger. A transition metal's own line in a compound is less sure: r²SCAN missed 6 measured shifts of Ti, Cr, Fe and Co between gases by 0.45 eV on average, or 18% (HSE06 by 0.30 eV). The scale of Zr is set in a metallic crystal, and carries over to other materials less well. On such scales r²SCAN's binding energies of gases were off from measurements by -0.1 to +0.1 eV for Sn, -1.2 to -0.3 eV for Ti, -1.1 to -0.3 eV for Cr, +0.3 to +0.4 eV for Fe and +0.2 to +0.9 eV for Co (at most 0.3%), and no other element was tested. A distance between such a line and another element's has that error too, and shifts between like compounds should be surer. On the molecules by which we chose the PAW files, r²SCAN's shifts differed on average from those of all-electron PySCF, whose whole core relaxes, by 0.29 eV for S (6%; 6 molecules; 0.05 eV in the final-state part alone), 0.05 eV for C (1%; 10 molecules; 0.03 eV in the final-state part alone), 0.05 eV for Zr (2%; 4 molecules; 0.05 eV in the final-state part alone) and 0.03 eV for O (2%; 8 molecules; 0.05 eV in the final-state part alone). In tests on a few insulators and semiconductors, a line moved by 0.03 eV on average and 0.16 at most with the holes twice as far apart, at the same coverage (21 holes, in PBEsol); by 0.03 eV on average and 0.10 at most with a thicker slab (9 holes, in PBEsol); by 0.01 eV on average and 0.08 at most with a finer k-mesh (15 holes, in PBEsol); by 0.03 eV on average and 0.13 at most with a cutoff of 600 eV and exact projectors (9 holes, in r²SCAN). Between our thin slabs of one compound, the distance of the substrate's own lines from each other varies by up to about 0.4 eV (0.7 in SrTiO₃). No shift of a surface species from a free molecule was checked against measurements, and such a one also has the error of the face's vacuum level. The lines are for this coverage, and include the field of the species in the other cells. In three PBEsol tests outside metals, a quarter of the coverage moved a line by 0.14 to 0.37 eV, or 14 to 27% of the species' change to the vacuum level. A line also depends on its structure: bonds 0.02 Å shorter moved one molecule's Hf 4f by 0.22 eV.", "substrate": {"about": "Its own lines are of a hole on one atom near the clean slab's middle, which is only 5 Å under its outermost atoms, moved by their initial-state shifts to the mean of that element's atoms there.", "binding_energy_eV": {"Zr 3d5/2": {"r²SCAN": 186.1, "HSE06": 186.12, "PBEsol": 185.78}, "O 1s": {"r²SCAN": 534.66, "HSE06": 534.63, "PBEsol": 534.83}}, "standard_deviation_of_those_atoms'_levels_in_r²SCAN_eV": {"Zr": 0.05, "O": 0.22}, "electronic_permittivity_in_the_slab's_middle_in_r²SCAN": 4.9, "change_of_the_vacuum_level_from_the_clean_face's_in_r²SCAN_eV": 0.07}, "lines": [{"line": "S 2p3/2", "atom": "S1", "which_is": "S in C2H5S, bonded to C, and to Zr of the surface", "atoms_like_it_with_itself": 1, "bond_lengths_ang": {"C": [1.83], "surface Zr": [2.61]}, "hydrogen_bonds": ["accepted from O, 2.44 Å from the H", "accepted from O, 2.14 Å from the H"], "height_over_the_clean_face's_outermost_heavy_atom_ang": 0.9, "binding_energy_eV": {"r²SCAN": 166.01, "HSE06": 166.03, "PBEsol": 166.16}, "shifts": [{"from": "free EtSH's S bonded to H and C", "eV": {"r²SCAN": -3.16, "HSE06": -3.17, "PBEsol": -3.06}, "initial-state_part_in_r²SCAN_eV": -0.97, "final-state_part_in_r²SCAN_eV": -2.19}], "in_r²SCAN": {"bader_charge_without_and_with_the_hole_e": [-0.61, -0.34], "species'_gain_of_bader_electrons_with_the_hole": 0.31, "correction_for_the_hole's_images_already_included_eV": 2.53}}, {"line": "C 1s", "atom": "C2", "which_is": "C in C2H5S, bonded to 2 H, C and S", "atoms_like_it_with_itself": 1, "bond_lengths_ang": {"H": [1.09, 1.09], "C": [1.52], "S": [1.83]}, "height_over_the_clean_face's_outermost_heavy_atom_ang": 1.7, "binding_energy_eV": {"r²SCAN": 289.63, "HSE06": 289.64, "PBEsol": 289.63}, "shifts": [{"from": "free EtSH's C bonded to 2 H, C and S", "eV": {"r²SCAN": -1.91, "HSE06": -1.91, "PBEsol": -1.95}, "initial-state_part_in_r²SCAN_eV": -0.37, "final-state_part_in_r²SCAN_eV": -1.54}], "in_r²SCAN": {"bader_charge_without_and_with_the_hole_e": [-0.03, -1.07], "species'_gain_of_bader_electrons_with_the_hole": 0.21, "correction_for_the_hole's_images_already_included_eV": 2.64}}, {"line": "C 1s", "atom": "C3", "which_is": "C in C2H5S, bonded to 3 H and C", "atoms_like_it_with_itself": 1, "bond_lengths_ang": {"H": [1.09, 1.09, 1.09], "C": [1.52]}, "height_over_the_clean_face's_outermost_heavy_atom_ang": 1.8, "binding_energy_eV": {"r²SCAN": 289.3, "HSE06": 289.3, "PBEsol": 289.28}, "shifts": [{"from": "free EtSH's C bonded to 3 H and C", "eV": {"r²SCAN": -1.6, "HSE06": -1.6, "PBEsol": -1.64}, "initial-state_part_in_r²SCAN_eV": -0.26, "final-state_part_in_r²SCAN_eV": -1.34}], "in_r²SCAN": {"bader_charge_without_and_with_the_hole_e": [-0.01, -1.09], "species'_gain_of_bader_electrons_with_the_hole": 0.15, "correction_for_the_hole's_images_already_included_eV": 2.7}}, {"line": "Zr 3d5/2", "atom": "Zr4", "which_is": "surface Zr bonded to 6 O, and to S of the species", "atoms_like_it_with_itself": 1, "bond_lengths_ang": {"O": [2.08, 2.11, 2.15, 2.19, 2.21, 2.31], "species S": [2.61]}, "height_over_the_clean_face's_outermost_heavy_atom_ang": -1.7, "binding_energy_eV": {"r²SCAN": 185.89, "HSE06": 185.9, "PBEsol": 185.58}, "shifts": [{"from": "the substrate's own line", "eV": {"r²SCAN": -0.21, "HSE06": -0.22, "PBEsol": -0.2}, "initial-state_part_in_r²SCAN_eV": -0.14, "final-state_part_in_r²SCAN_eV": -0.07}], "in_r²SCAN": {"bader_charge_without_and_with_the_hole_e": [2.58, 2.57], "correction_for_the_hole's_images_already_included_eV": 2.3}}, {"line": "O 1s", "atom": "O5", "which_is": "surface O bonded to 2 H and Zr", "atoms_like_it_with_itself": 1, "bond_lengths_ang": {"H": [0.97, 1.0], "Zr": [2.31]}, "hydrogen_bonds": ["donated to S, 2.14 Å from the H"], "height_over_the_clean_face's_outermost_heavy_atom_ang": 1.0, "binding_energy_eV": {"r²SCAN": 538.0, "HSE06": 538.02, "PBEsol": 537.92}, "shifts": [{"from": "the substrate's own line", "eV": {"r²SCAN": 3.34, "HSE06": 3.39, "PBEsol": 3.09}, "initial-state_part_in_r²SCAN_eV": 1.59, "final-state_part_in_r²SCAN_eV": 1.75}], "in_r²SCAN": {"bader_charge_without_and_with_the_hole_e": [-1.33, -0.89], "correction_for_the_hole's_images_already_included_eV": 2.51}}], "agreement_of_the_functionals": {"shifts_whose_sign_they_agree_on": 5, "shifts_whose_sign_they_disagree_on": 0, "their_mean_span": "0.10 eV, or 5% of the shifts' mean size"}, "clean_face's_top_atoms'_binding_energies_in_r²SCAN_eV": ["O bonded to H and 2 Zr, 0.0 Å deep: 535.68", "O bonded to H and 2 Zr, 0.3 Å deep: 536.22", "Zr bonded to 7 O, 1.2 Å deep: 186.55", "O bonded to 3 Zr, 1.2 Å deep: 534.07", "Zr bonded to 6 O, 1.7 Å deep: 185.88", "O bonded to 4 Zr, 2.6 Å deep: 534.58", "Zr bonded to 7 O, 2.0 Å deep: 186.24", "O bonded to 3 Zr, 1.8 Å deep: 534.34", "O bonded to 3 Zr, 2.8 Å deep: 534.17"], "structure": {"about": "In Å, with z along the outward normal. The atoms with lines are numbered, and the rest of the species and the slab's nearest atoms follow.", "cell_ang": [[11.97, 0.0, 0.0], [-4.981, 11.115, 0.0], [0.0, 0.0, 23.0]], "atoms": ["S1 0.00 0.00 0.00", "C2 -1.61 0.40 0.78", "C3 -1.87 1.89 0.91", "Zr4 -0.04 0.39 -2.58", "O5 2.38 1.99 0.05", "H -2.85 2.07 1.36", "H -1.12 2.36 1.56", "H -1.82 2.41 -0.05", "H -1.61 -0.08 1.76", "H -2.39 -0.08 0.18", "H 1.92 2.84 0.10", "H 1.68 1.30 0.24", "O -2.03 -0.19 -2.36", "O 0.36 -1.57 -3.26", "O -1.14 2.23 -2.49", "O 2.03 -0.01 -2.01", "O 1.21 2.01 -3.42", "O -0.45 0.37 -4.86", "Zr 2.99 1.95 -2.18", "H -1.12 -2.05 -0.72", "O 1.87 3.85 -1.79", "O -1.05 4.71 -1.16", "O -4.43 0.16 -1.79", "O 4.69 0.90 -1.23", "H 5.11 1.37 -0.51", "Zr -3.17 1.63 -2.57", "O -3.57 3.61 -2.16", "O -1.68 -2.69 -1.19", "Zr -3.45 -1.79 -2.16", "H -0.55 5.35 -0.64", "O 4.41 3.57 -2.10", "Zr 0.68 -1.46 -5.36", "Zr 0.07 3.85 -2.87", "Zr 2.48 -2.01 -2.53"]}, "run_times": ["the ground state of a slab in VASP, in PBEsol and then r²SCAN and then HSE06, with its answer to a field (135 atoms): 3,345 s on 16 vCPUs (AMD EPYC).", "a core hole of a slab in VASP, in PBEsol and then r²SCAN and then HSE06, 5 runs (135 atoms): 1,753 to 2,547 s each on 16 vCPUs (AMD EPYC, Intel Xeon)."]}